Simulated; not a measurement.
{"formula": "C12H12Br2CdN2", "space_group": "C2/c", "property": "relaxed structure and formation energy", "method": {"name": "r²SCAN+rVV10", "program": "dft", "known_error": "On molecular and organic crystals with hydrogen in our tests, none with a Hubbard U, it put 14 formation energies 0.1 eV per atom below their measured enthalpies, and made volumes 5% too small, on average. Its competing phases and elements may have used any of our builds. Put on one zero, their energies agreed within 0.13 meV per atom in nine of ten, but about one magnetic run in fifty ended in another state."}, "notes": ["The hull is built from a list of measured and predicted phases of these elements, in the same method. Most of those were relaxed by a learned potential and then loosely by DFT, which in a few left the potential's cell as it was.", "The formation energy leaves out zero-point energy, which matters with so much hydrogen.", "An organic compound can lie far above the hull and still keep, since its bonds change only over high barriers.", "The groups are judged by their atoms' distances, and leave out bonds to metals.", "A label such as H1 counts that element's sites, in the structure's order.", "The formation energy is relative to N₂ molecules, H₂ molecules, hcp Cd, graphite and solid Br₂.", "Our list of phases has no other structure of this formula, so none was compared.", "The gap in r²SCAN+rVV10 is typically 20 to 30% too narrow, by our tests."], "values": {"formation_energy_eV_per_atom": -0.16, "energy_above_hull_meV_per_atom": 145, "cohesive_energy_eV_per_atom": 4.8, "band_gap_eV": 2.93, "gap_is_direct": false, "least_direct_gap_eV": 2.96, "density_g_per_cm3": 2.36, "volume_Å3_per_atom": 11.06, "magnetic_order": "none", "covalent_groups_of_non_metals_per_formula_unit": {"C12H12N2": 1}, "dimensions_of_bonding": 1, "is_polar": false, "nearest_neighbours_Å": {"H–C": 1.08, "N–C": 1.33, "C–C": 1.38, "N–Cd": 2.35, "Cd–Br": 2.71}, "neighbours": {"N": "2 C at 1.33 and 1.34 Å (119° apart) and 1 Cd at 2.35 Å", "H1, H2, H3, H4, H5 and H6": "1 C at 1.08 to 1.09 Å", "Cd": "2 N at 2.35 Å (70° apart) and 4 Br (2 at 2.71 and 2 at 2.84 Å) [CdN₂Br₄ octahedron, angles 70 to 100°]", "C1": "1 N at 1.34 Å and 2 C at 1.39 and 1.48 Å", "C2 and C5": "1 H at 1.08 to 1.09 Å and 2 C at 1.38 to 1.40 Å (C–C–C 119 to 120°)", "C3": "1 H at 1.08 Å, 1 N at 1.33 Å and 1 C at 1.38 Å (N–C–C 123°)", "C4": "3 C (1 at 1.39, 1 at 1.40 and 1 at 1.49 Å)", "C6": "3 H at 1.09 Å and 1 C at 1.49 Å", "Br": "2 Cd at 2.71 and 2.84 Å (92° apart)"}, "shortest_distances_of_other_pairs_Å": {"Cd–Cd": 3.99}, "lowest_mixture_of_other_formulas": [{"formula": "Cd(NH3)2Br2", "space_group": "C2/m", "share_of_atoms": 0.379, "formation_energy_eV_per_atom": -0.63, "structure_is_by_analogy": true}, {"formula": "C", "share_of_atoms": 0.362}, {"formula": "CH4", "space_group": "I-43m", "share_of_atoms": 0.259, "formation_energy_eV_per_atom": -0.258, "structure_is_from": "the Materials Project"}], "energy_above_that_mixture_meV_per_atom": 145}, "structure": {"cell": {"a": 17.894, "b": 10.426, "c": 7.254, "beta": 108.5}, "sites": [["N", "8f", 0.0685, 0.235, 0.3974], ["H", "8f", 0.0586, 0.0845, 0.83], ["H", "8f", 0.1588, 0.3369, 0.5847], ["H", "8f", 0.205, 0.1281, 0.2435], ["H", "8f", 0.1802, 0.1864, 1.0036], ["H", "8f", 0.243, 0.1432, 0.7087], ["H", "8f", 0.2654, 0.0883, 0.1015], ["Cd", "4e", 0, 0.42, 0.25], ["C", "8f", 0.0393, 0.1203, 0.3257], ["C", "8f", 0.0818, 0.0079, 0.3898], ["C", "8f", 0.1392, 0.2413, 0.5326], ["C", "8f", 0.1563, 0.0135, 0.5281], ["C", "8f", 0.1851, 0.134, 0.601], ["C", "8f", 0.2044, 0.1043, 0.0961], ["Br", "8f", 0.0951, 0.4125, 1.0024]], "relaxed_in": "r²SCAN+rVV10", "before_relaxation": {"source": "a measured one from the Crystallography Open Database", "space_group": "C2/c", "cell": {"a": 17.979, "b": 10.532, "c": 7.45, "beta": 108.4}, "sites": [["N", "8f", 0.0688, 0.2414, 0.391], ["H", "8f", 0.0585, 0.0624, 0.8426], ["H", "8f", 0.1579, 0.3209, 0.5767], ["H", "8f", 0.1712, 0.1538, 0.1505], ["H", "8f", 0.2098, 0.1414, 0.9899], ["H", "8f", 0.2318, 0.1478, 0.6806], ["H", "8f", 0.2493, 0.0771, 0.1869], ["Cd", "4e", 0, 0.425, 0.25], ["C", "8f", 0.0397, 0.1266, 0.3221], ["C", "8f", 0.0804, 0.0157, 0.389], ["C", "8f", 0.1384, 0.2427, 0.525], ["C", "8f", 0.1535, 0.0209, 0.525], ["C", "8f", 0.1825, 0.1396, 0.591], ["C", "8f", 0.2002, 0.0988, 0.094], ["Br", "8f", 0.0934, 0.4132, 0.9997]]}}, "measured": ["Measured at 298 K: a = 17.979 Å, b = 10.532 Å, c = 7.450 Å and β = 108.40° (Shirvan et al., Acta Crystallographica E, 2012; COD 2237080). The relaxed volume is 4.1% smaller. In the measured cell, the relaxed fractional coordinates put every atom but H within 0.10 Å of its measured place, and every H within 0.81 Å. A measured place of H is often rough, above all where it was found with X-rays, which hardly see H and put it too near the atom that it is bonded to."], "notes_on_the_results": {"notes": ["DFT reaches this structure both by itself and after a learned potential has taken the relaxation's first steps. No distortion of lower symmetry was looked for, except any that an order of spins or orbitals brings, so the crystal may be unstable against one.", "Through its 2 N and 4 Br, Cd shares edges with 2 Cd. That count leaves out C.", "The strongest bonds, judged by their lengths, form chains, and the shortest contact between those is H–H at 2.38 Å. Between atoms other than H it is C–C at 3.31 Å.", "No moments survive from a start with parallel spins.", "The band gap is indirect, from a point near k = (0.6, 0.33, 0.2) to Γ. The least direct gap lies at a point near k = (0.83, 0.17, 0.13). Here k is in the reciprocal axes of the conventional cell."]}, "run_times": {"relaxation_and_ground_state": ["The learned potential PET-MAD, first guess at the structure, which DFT may not use (58 atoms): 41 s on 4 vCPUs (AMD EPYC).", "r²SCAN+rVV10 single point, 2 runs (58 atoms, spin-polarised): 13 s (16 k-points) and 15 s (24 k-points) on 16 vCPUs (AMD EPYC).", "r²SCAN+rVV10 relaxation, 3 runs (58 atoms): from 14 s (60 k-points, 2 steps) to 37 s (12 k-points, 16 steps) on 16 vCPUs (AMD EPYC), summing to 87 s.", "r²SCAN+rVV10 single point with band energies, 2 runs (58 atoms, 24 k-points): 19 s (bands at 43 k-points) and 19 s (bands at 54 k-points) on 16 vCPUs (AMD EPYC).", "Together these used 44 vCPU-minutes."]}}